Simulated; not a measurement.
{"formula": "Mg2PdSn", "space_group": "P4/mmm", "property": "relaxed structure and formation energy", "method": {"name": "r²SCAN", "program": "dft", "known_error": "On alloys and other crystals with few anions or none in our tests, it missed measured formation enthalpies by 0.05 eV per atom and volumes by 1.5% on average. Its competing phases and elements may have used one too. Put on one zero, their energies agreed within 0.13 meV per atom in nine of ten, but about one magnetic run in fifty ended in another state."}, "notes": ["A learned potential took the relaxation's first steps, and DFT finished it. No distortion of lower symmetry was looked for, except any that an order of spins or orbitals brings, so the crystal may be unstable against one.", "The values with spin–orbit coupling rest on a further run, with no atom moved. All the others leave it out.", "The hull is built from a list of measured and predicted phases of these elements, in the same method. Most of those were relaxed by a learned potential and then loosely by DFT, which in a few left the potential's cell as it was.", "In our tests the cohesive energies of 22 transition metals missed by 0.4 eV per atom on average, and a compound carries its elements' errors in proportion.", "The states at the Fermi level are averaged over about 0.1 eV.", "The formation energy is relative to hcp Mg, fcc Pd (ferromagnetic in r²SCAN, unlike the real metal; the moments lower that metal by about 10 meV per Pd atom) and grey Sn.", "Our list of phases has no other structure of this formula, so none was compared.", "r²SCAN puts grey tin, the reference for Sn, about 0.1 eV per atom too far below white tin, the metal (against the real difference in Mehl et al., arXiv:2010.07168). So a metal's formation energy can be about 0.1 eV too high for each Sn atom, as our fit to measured intermetallics also finds, with a wide scatter. That changes its energy above the hull only where elemental Sn is a competing phase."], "structure": {"cell": {"a": 3.21, "c": 7.533}, "sites": [["Mg", "2g", 0, 0, 0.2043], ["Pd", "1c", 0.5, 0.5, 0], ["Sn", "1d", 0.5, 0.5, 0.5]], "relaxed_in": "r²SCAN", "before_relaxation": {"source": "a calculated one from the Alexandria database", "space_group": "P4/mmm", "cell": {"a": 3.247, "c": 7.502}, "sites": [["Mg", "2g", 0, 0, 0.2058], ["Pd", "1c", 0.5, 0.5, 0], ["Sn", "1d", 0.5, 0.5, 0.5]]}}, "values": {"formation_energy_eV_per_atom": -0.416, "energy_above_hull_meV_per_atom": 68, "cohesive_energy_eV_per_atom": 3.11, "band_gap_eV": 0.0, "states_at_fermi_level_per_eV_per_atom": 0.3, "unenhanced_sommerfeld_coefficient_mJ_per_K2_per_mol_of_atoms": 0.71, "density_g_per_cm3": 5.86, "volume_Å3_per_atom": 19.4, "magnetic_order": "none", "formation_energy_with_spin_orbit_eV_per_atom": -0.414, "band_gap_with_spin_orbit_eV": 0.0, "states_at_fermi_level_with_spin_orbit_per_eV_per_atom": 0.3, "dimensions_of_bonding": 3, "is_polar": false, "nearest_neighbours_Å": {"Mg–Pd": 2.74, "Mg–Sn": 3.18}, "neighbours": {"Mg": "4 Pd at 2.74 Å, 5 Mg (1 at 3.08 and 4 at 3.21 Å) and 4 Sn at 3.18 Å", "Pd": "8 Mg at 2.74 Å and 4 Pd at 3.21 Å [distorted cuboctahedron]", "Sn": "8 Mg at 3.18 Å and 4 Sn at 3.21 Å [cuboctahedron]"}, "shortest_distances_of_other_pairs_Å": {"Pd–Sn": 3.77}, "lowest_mixture_of_other_formulas": [{"formula": "Mg2Sn", "space_group": "Fm-3m", "share_of_atoms": 0.45, "formation_energy_eV_per_atom": -0.26, "structure_is_from": "the Materials Project"}, {"formula": "Mg2Pd3Sn2", "space_group": "R3m", "share_of_atoms": 0.35, "formation_energy_eV_per_atom": -0.64, "structure_is_from": "OQMD"}, {"formula": "MgPd", "space_group": "Pm-3m", "share_of_atoms": 0.2, "formation_energy_eV_per_atom": -0.717, "structure_is_from": "the Materials Project"}], "energy_above_that_mixture_meV_per_atom": 68}, "notes_on_the_results": {"notes": ["The relaxed crystal is itself among the listed phases, one from Alexandria.", "No moments survive from a start with parallel spins."]}, "run_times": {"relaxation_and_ground_state": ["The learned potential PET-MAD, first guess at the structure, which DFT may not use (4 atoms): 10 s on 4 vCPUs (Intel Xeon).", "r²SCAN single point, 3 runs (4 atoms): from 7 s (432 k-points, light settings) to 9 s (432 k-points, spin-polarised, light settings) on 4 vCPUs (AMD EPYC), summing to 24 s.", "r²SCAN relaxation (4 atoms, 486 k-points, 8 steps): 12 s on 4 vCPUs (AMD EPYC).", "r²SCAN relaxation (4 atoms, 2,700 k-points, 9 steps): 14 s on 16 vCPUs (AMD EPYC).", "r²SCAN single point with band energies (4 atoms, 576 k-points, bands at 234 k-points): 12 s on 4 vCPUs (AMD EPYC).", "r²SCAN single point with density of states (4 atoms, 2,000 k-points): 15 s on 4 vCPUs (AMD EPYC).", "r²SCAN+SOC single point with density of states (4 atoms, 2,000 k-points): 8 s on 16 vCPUs (AMD EPYC).", "Together these used 11 vCPU-minutes."]}}